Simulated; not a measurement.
{"series": "Responses to fields and strains: Fluorite oxides with 4 Gd on cation sites, 2 Ge on cation sites and 2 anion vacancies, in a cell of 32 formula units, stress-free", "what_changes": "the host", "about": "These values are gathered from the members' own records, and the series may have further members that aren't given here. A pair of members is compared in the methods that have both. The methods disagree on it if two put it in opposite orders, each by more than any stated margin, and it's otherwise too close to tell if one is within that margin. Signs are counted likewise. A percentage is null where the mean size is within the margin. Agreement between methods doesn't show that they're right.", "quantities": [{"quantity": "the polar phase's mean static permittivity", "methods_and_checks": ["DFT, for one domain at 0 K, from structures that the learned potential PET-MAD proposed. Each functional has its own relaxations. Against measurements, the static permittivity of stress-free cells in r²SCAN+rVV10 had errors of −31 to +145% (8 values) in HfO2 and its alloys and −11 to +27% (6 values) in ZrO2 and its alloys."], "members": [{"member": "Hf0.5Zr0.5O2", "r²SCAN+rVV10": 23.6, "r²SCAN": 24.2, "PBEsol": 25.0, "LDA": 24.1, "HSE06": 23.3}, {"member": "HfO2", "r²SCAN+rVV10": 22.0, "r²SCAN": 22.4, "PBEsol": 23.8, "LDA": 23.5, "HSE06": 21.6}, {"member": "ZrO2", "note": "In every method the polar cell lies 28 to 31% of the way from the pure phase to the tetragonal phase, so its piezoelectric constants can be far from an undistorted one's.", "r²SCAN+rVV10": 31.5, "r²SCAN": 33.1, "PBEsol": 34.2, "LDA": 29.6, "HSE06": 31.1}], "agreement": {"margin": 0.3, "all methods": {"on_each_member's_sign": {"agree": 3, "disagree": 0}, "on_each_pair's_order": {"agree": 3, "disagree": 0}}, "r²SCAN against r²SCAN+rVV10": {"on_each_member's_sign": {"agree": 3, "disagree": 0}, "on_each_pair's_order": {"agree": 3, "disagree": 0}, "mean_difference": 0.867, "mean_absolute_difference_as_percent_of_the_mean_size": 3.4, "mean_absolute_difference_in_changes_between_members_as_percent_of_their_mean_size": 12.6}, "PBEsol against r²SCAN+rVV10": {"on_each_member's_sign": {"agree": 3, "disagree": 0}, "on_each_pair's_order": {"agree": 3, "disagree": 0}, "mean_difference": 1.97, "mean_absolute_difference_as_percent_of_the_mean_size": 7.7, "mean_absolute_difference_in_changes_between_members_as_percent_of_their_mean_size": 13.7}, "LDA against r²SCAN+rVV10": {"on_each_member's_sign": {"agree": 3, "disagree": 0}, "on_each_pair's_order": {"agree": 3, "disagree": 0}, "mean_difference": 0.0333, "mean_absolute_difference_as_percent_of_the_mean_size": 5.1, "mean_absolute_difference_in_changes_between_members_as_percent_of_their_mean_size": 35.8}, "HSE06 against r²SCAN+rVV10": {"on_each_member's_sign": {"agree": 3, "disagree": 0}, "on_each_pair's_order": {"agree": 3, "disagree": 0}, "mean_difference": -0.367, "mean_absolute_difference_as_percent_of_the_mean_size": 1.4, "mean_absolute_difference_in_changes_between_members_as_percent_of_their_mean_size": 1.1}}}, {"quantity": "the polar phase's e33, in C/m²", "methods_and_checks": ["DFT, for one domain at 0 K, from structures that the learned potential PET-MAD proposed. Each functional has its own relaxations. Signs are for an axis along the polarisation, as counted from the fluorite structure. This quantity wasn't checked against measurements in HfO2 or ZrO2."], "members": [{"member": "Hf0.5Zr0.5O2", "r²SCAN": -0.55, "PBEsol": -0.6, "HSE06": -0.49}, {"member": "HfO2", "r²SCAN": -0.6, "PBEsol": -0.67, "LDA": -0.79, "HSE06": -0.57}, {"member": "ZrO2", "note": "In every method the polar cell lies 28 to 31% of the way from the pure phase to the tetragonal phase, so its piezoelectric constants can be far from an undistorted one's.", "r²SCAN": -0.5, "PBEsol": -0.74, "LDA": -1.11, "HSE06": -0.57}]}, {"quantity": "the polar phase's d33 with its plane clamped, in pm/V", "methods_and_checks": ["DFT, for one domain at 0 K, from structures that the learned potential PET-MAD proposed. Each functional has its own relaxations. Signs are for an axis along the polarisation, as counted from the fluorite structure. This quantity wasn't checked against measurements in HfO2 or ZrO2."], "members": [{"member": "Hf0.5Zr0.5O2", "r²SCAN": -1.67, "PBEsol": -1.82, "LDA": -1.97, "HSE06": -1.48}, {"member": "HfO2", "r²SCAN": -1.74, "PBEsol": -1.98, "LDA": -2.17, "HSE06": -1.65}, {"member": "ZrO2", "note": "In every method the polar cell lies 28 to 31% of the way from the pure phase to the tetragonal phase, so its piezoelectric constants can be far from an undistorted one's.", "r²SCAN": -1.56, "PBEsol": -2.53, "LDA": -3.24, "HSE06": -1.78}]}, {"quantity": "the tetragonal phase's mean static permittivity", "methods_and_checks": ["DFT, for one domain at 0 K, from structures that the learned potential PET-MAD proposed. Each functional has its own relaxations. Against measurements, the static permittivity of stress-free cells in r²SCAN+rVV10 had errors of −31 to +145% (8 values) in HfO2 and its alloys and −11 to +27% (6 values) in ZrO2 and its alloys."], "members": [{"member": "Hf0.5Zr0.5O2", "note": "In r²SCAN+rVV10, r²SCAN and HSE06 the tetragonal cell has distorted with the cell's own period, and only 56 to 77% of the Hf and Zr that could have eight bonds keep them. That can halve its permittivity.", "r²SCAN+rVV10": 35.2, "r²SCAN": 33.3, "PBEsol": 37.5, "LDA": 32.1, "HSE06": 31.0}, {"member": "HfO2", "note": "In every method the tetragonal cell has distorted with the cell's own period, and only 46 to 51% of the Hf and Zr that could have eight bonds keep them. That can halve its permittivity.", "r²SCAN+rVV10": 31.5, "r²SCAN": 33.9, "PBEsol": 33.8, "LDA": 33.1, "HSE06": 31.9}, {"member": "ZrO2", "note": "In r²SCAN+rVV10, r²SCAN, PBEsol and HSE06 the tetragonal cell has distorted with the cell's own period, and only 72 to 77% of the Hf and Zr that could have eight bonds keep them. That can halve its permittivity.", "r²SCAN+rVV10": 30.9, "r²SCAN": 32.7, "PBEsol": 33.0, "LDA": 30.2, "HSE06": 32.2}], "agreement": {"margin": 0.3, "all methods": {"on_each_member's_sign": {"agree": 3, "disagree": 0}, "on_each_pair's_order": {"agree": 0, "too_close_to_tell": 1}}, "r²SCAN against r²SCAN+rVV10": {"on_each_member's_sign": {"agree": 3, "disagree": 0}, "on_each_pair's_order": {"disagree": 1}, "mean_difference": 0.767, "mean_absolute_difference_as_percent_of_the_mean_size": 6.3, "mean_absolute_difference_in_changes_between_members_as_percent_of_their_mean_size": 100.0}, "PBEsol against r²SCAN+rVV10": {"on_each_member's_sign": {"agree": 3, "disagree": 0}, "on_each_pair's_order": {"agree": 3, "disagree": 0}, "mean_difference": 2.23, "mean_absolute_difference_as_percent_of_the_mean_size": 6.9, "mean_absolute_difference_in_changes_between_members_as_percent_of_their_mean_size": 4.7}, "LDA against r²SCAN+rVV10": {"on_each_member's_sign": {"agree": 3, "disagree": 0}, "on_each_pair's_order": {"disagree": 1}, "mean_difference": -0.733, "mean_absolute_difference_as_percent_of_the_mean_size": 5.5, "mean_absolute_difference_in_changes_between_members_as_percent_of_their_mean_size": 109.3}, "HSE06 against r²SCAN+rVV10": {"on_each_member's_sign": {"agree": 3, "disagree": 0}, "on_each_pair's_order": {"agree": 0, "too_close_to_tell": 1}, "mean_difference": -0.833, "mean_absolute_difference_as_percent_of_the_mean_size": 6.0, "mean_absolute_difference_in_changes_between_members_as_percent_of_their_mean_size": 127.9}}}, {"quantity": "the monoclinic phase's mean static permittivity", "methods_and_checks": ["DFT, for one domain at 0 K, from structures that the learned potential PET-MAD proposed. Each functional has its own relaxations. Against measurements, the static permittivity of stress-free cells in r²SCAN+rVV10 had errors of −31 to +145% (8 values) in HfO2 and its alloys and −11 to +27% (6 values) in ZrO2 and its alloys."], "members": [{"member": "Hf0.5Zr0.5O2", "note": "Its own record lists a doubt. In r²SCAN+rVV10 the monoclinic cell would deform if it were wholly free, so its permittivity is only that of a held cell. The other methods weren't tested for that.", "PBEsol": 19.0, "LDA": 18.0, "HSE06": 18.1}, {"member": "HfO2", "note": "Its own record lists a doubt. Of two searches for the stress-free monoclinic phase, before any neutral vacancy was added, the less distorted cell was kept, which lay 19% of the way to another phase or variant. The other, at 39%, was 5 meV per formula unit lower in r²SCAN+rVV10.", "r²SCAN+rVV10": 17.3, "r²SCAN": 17.8, "PBEsol": 18.0, "LDA": 17.1, "HSE06": 17.3}, {"member": "ZrO2", "r²SCAN+rVV10": 19.3, "r²SCAN": 19.6, "PBEsol": 19.9, "HSE06": 19.1}]}]}